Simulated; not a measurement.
{"formula": "Sr(BF4)2", "space_group": "C2/m", "property": "elastic stiffness", "method": {"name": "r²SCAN, from the stresses under strains of about 1% with the atoms relaxed, at 0 K", "program": "dft", "known_error": "In our tests of r²SCAN on semiconductors and insulators without moments, the bulk modulus was typically 6% from the measured one (167 crystals), and the shear modulus 4%, mostly too high (57)."}, "notes": ["The constants are the independent ones, in Voigt's notation, with x along a and y in the plane of a and b.", "The first three moduli are a polycrystal's, as Hill's means of Reuss's and Voigt's bounds, and they give the sound speeds and the Debye temperature. The hydrostatic bulk modulus is a single crystal's, in the limit of zero pressure. The minimum conductivity is Cahill's estimate of what vibrations alone would carry in the same solid fully disordered, at high temperature, and isn't the crystal's.", "An elastically stable crystal can still have unstable vibrations.", "The remaining notes are on the crystal's structure and ground state.", "The gap of a halide in r²SCAN is typically 25 to 35% too narrow, by our tests."], "caution": "Some of these results are doubtful; see the notes after them.", "structure": {"cell": {"a": 11.887, "b": 4.893, "c": 4.644, "beta": 111.22}, "sites": [["Sr", "2a", 0, 0, 0], ["B", "4i", 0.3468, 0, 0.3965], ["F", "4i", 0.2219, 0, 0.3138], ["F", "4i", 0.4026, 0, 0.7223], ["F", "8j", 0.1165, 0.2657, 0.7176]], "relaxed_in": "r²SCAN", "starting_structure": "a calculated one from the Alexandria database"}, "values": {"bulk_modulus_GPa": 49.6, "shear_modulus_GPa": 15.4, "young_modulus_GPa": 41.9, "poisson_ratio": 0.36, "elastically_stable": true, "elastic_constants_GPa": {"C11": 115, "C12": 35.5, "C13": 38.5, "C22": 106, "C23": 17.3, "C33": 65.4, "C44": 11.9, "C55": 31.3, "C66": 22.7, "C15": 15.6, "C25": -9.3, "C35": 1.6, "C46": -15.3}, "density_g_per_cm3": 3.45, "hydrostatic_bulk_modulus_GPa": 47.1, "bulk_modulus_bounds_GPa": [47.1, 52.1], "shear_modulus_bounds_GPa": [4.7, 26.2], "universal_anisotropy_index": 23, "bulk_over_shear_modulus": 3.22, "young_moduli_along_x_y_z_GPa": [76.4, 87.8, 51.9], "linear_compressibilities_along_x_y_z_per_TPa": [2.64, 6.61, 12.0], "longitudinal_sound_speed_km_per_s": 4.51, "transverse_sound_speed_km_per_s": 2.12, "mean_sound_speed_km_per_s": 2.38, "debye_temperature_K": 315, "minimum_lattice_thermal_conductivity_W_per_m_K": 0.96}, "ground_state": {"method": "r²SCAN", "program": "dft", "energy_above_hull_meV_per_atom": 11, "magnetic_order": "none"}, "notes_on_the_results": {"notes": ["The crystal is so anisotropic that its polycrystal's shear modulus, and what follows from that, is only a rough guide. The stiffness against a strain in the proportions ε₄ = 1, ε₆ = 0.7 is so near zero that a small error could make the crystal unstable.", "With so soft a strain, the shear modulus, and all that follows from that, is rough.", "The remaining notes are on the crystal's structure and ground state.", "The crystal lies 11 meV per atom above another structure of this formula, in space group Pbca."]}, "run_times": {"this_property": ["r²SCAN relaxation in a fixed cell for the elastic constants, 9 runs (11 atoms, 147 k-points): from 3 s (1 step) to 11 s (5 steps) on 16 vCPUs, summing to 62 s."]}}